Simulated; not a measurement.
{"formula": "Rb2YPaSe4", "space_group": "P2/m", "property": "band gap", "method": {"name": "HSE06, without phonons or spin–orbit coupling", "program": "dft", "known_error": "In our tests HSE06 left no gap in two magnets that are measured to have one of about 1 eV or more."}, "notes": ["The calculation keeps the crystal's symmetry, so it could miss a gap that needs orbitals or charges to order, or atoms to pair.", "The remaining notes are on the crystal's structure and ground state.", "Few compounds of Pa have been made, so a missing competing phase is likelier than usual.", "A partly filled 5f shell has several states in r²SCAN, and a calculation can end in one that is up to 0.1 eV per atom above the lowest, with another gap and another ranking of the magnetic orders.", "r²SCAN puts the filled 5f levels of protactinium too high and the empty ones too low, which can close a gap.", "r²SCAN+rVV10 can give a metal moments that are too large, or that the real one lacks, and can choose the wrong order."], "caution": "The crystal's structure or ground state is in some doubt; see the notes after the results.", "values": {"band_gap_eV": 0.0}, "structure": {"cell": {"a": 7.354, "b": 4.19, "c": 8.3, "beta": 106.8}, "sites": [["Rb", "1a", 0, 0, 0], ["Rb", "1e", 0.5, 0.5, 0], ["Y", "1f", 0, 0.5, 0.5], ["Pa", "1g", 0.5, 0, 0.5], ["Se", "2m", 0.2301, 0, 0.6998], ["Se", "2n", 0.2603, 0.5, 0.2968]], "relaxed_in": "r²SCAN+rVV10", "starting_structure": "a calculated one from the Alexandria database"}, "ground_state": {"method": "r²SCAN+rVV10", "program": "dft", "energy_above_hull_meV_per_atom": 30, "band_gap_eV": 0.0, "band_gap_with_spin_orbit_eV": 0.0, "magnetic_order": "antiferromagnetic"}, "notes_on_the_results": {"notes": ["The remaining notes are on the crystal's structure and ground state.", "The ground state's moments on protactinium are the spins alone, without the orbital moments that spin–orbit coupling brings. The real moments on protactinium, and their order, may be quite different, or they may vanish."]}, "run_times": {"this_property": ["HSE06 single point with band energies, 2 runs (16 atoms, 40 k-points, bands at 8 k-points, spin-polarised): 16 to 37 min each on 32 vCPUs (Intel Xeon).", "PBEsol+U single point, 4 runs (16 atoms, 6 k-points, spin-polarised): 16 s to 2.7 min each on 4 vCPUs (Intel Xeon), summing to 5.0 min.", "PBEsol+U search for the lowest filling of the orbitals (16 atoms, 6 k-points, spin-polarised, light settings): 40 s on 4 vCPUs (Intel Xeon).", "Together these used 28 vCPU-hours."]}}